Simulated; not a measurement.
{"material": "amorphous SiO₂/largely crystalline HfO₂ with an oxide layer of 75% La and 25% Tc", "family": "dipole layers between amorphous silica and largely crystalline hafnia", "design": {"dopant": "La", "codopant": "Tc", "share": 25}, "added_cations_1e14_per_cm2": {"La": 5.44, "Tc": 1.81}, "method": "Learned potentials made this structure. NEP89 quenched the two films, and PET-MAD relaxed them, and then, with every mass set to 25 u, melted the middle of the stack at 5000 K, held it at 3200 K for 4.5 ps, cooled it to 1400 K in 9 ps and then to 100 K, and relaxed it. r²SCAN at 500 eV (PAW, Γ point, dipole correction) then relaxed it for up to 12 steps, towards 0.12 eV/Å. Atoms tagged 0 stayed where the potentials put them, and those tagged 2 moved as one body. The undoped stacks' and crystalline oxides' values were calculated beforehand in the DFT code, with the same PAW files. A threshold shift is the vacuum step of a blank, which is the same stack with a layer of HfO₂, less this stack's. In trials with Tc alone, no chain of bonds joined the silica to the hafnia in 8 of 11 cells. The shift of such a cell is that of two separate faces with the oxide between them, and not of a bonded gate stack.", "check_against_measurements": "This method missed its check: for six elements, differences between mean shifts were 0.32 V off, where 0.25 was allowed and predicting no change gives 0.44. That supports a large change's direction, and not its size. The other quantities are unchecked. No measured shift was compared for Tc.", "limits": "There is no silicon channel, gate metal or fixed charge, and the layer was put at the interface by hand. The potentials have no explicit long-range electrostatics. PET-MAD's energies favour large dipoles more than r²SCAN's do, so it probably exaggerates differences between layers. The slab's free faces can set its gap. The melt's height is fixed by an assumed volume for each oxide, which the added thickness mostly repeats.", "note": "This is one small glass. Its step scatters from glass to glass by 0.6 to 1.2 V, depending on the layer, so only the mean of many is a prediction. A state's shares are as the DFT code divides it among the atoms, and another division would give other shares.", "zero_of_the_shifts": "The blank only adds HfO₂ to HfO₂, which should shift nothing, yet its vacuum step lies 0.26 ± 0.05 V from that of the stack with no layer, for an unknown cause. So the zero of these shifts is unsure by about that much, and those from the blank were mostly more negative than the measured ones.", "threshold_shift_of_all_cells_V": {"mean": -0.511, "standard_error": 0.071, "cells": 113, "mean_from_the_stack_with_no_layer": -0.247}, "r2SCAN": {"vacuum_step_hafnia_less_silica_eV": -0.938, "slab_gap_eV": 1.097, "highest_filled_state_shares": {"O": 0.95, "Si": 0.0, "Hf": 0.05, "La": 0.0, "Tc": 0.0}, "lowest_empty_state_shares": {"O": 0.5, "Si": 0.0, "Hf": 0.01, "La": 0.01, "Tc": 0.48}, "threshold_shift_V": -0.655, "largest_force_left_eV_per_angstrom": 0.044, "dopants": {"La": {"effective_coordination_number": 5.25, "oxygen_bond_angstrom": 2.426, "share_of_its_oxygens_on_Si": 0.31, "share_of_its_oxygens_on_Hf": 0.65}, "Tc": {"effective_coordination_number": 3.92, "oxygen_bond_angstrom": 1.713, "share_of_its_oxygens_on_Si": 0.12, "share_of_its_oxygens_on_Hf": 0.38}}, "Si_O_Si_bridges": 44, "oxygens_on_one_Si": 8, "O_O_bonds": 0}, "structure_from_the_learned_potentials": {"cell_angstrom": [10.5, 10.5, 30.0], "elements": "O O O Si O Si O Si O O O Si Si O Si O Si O O Si O O O Si Si O O O Si Si O Si O Si O Si O Si O Si O O Si O Si O O O O Si O O O O O O O O O O Si O Si O Si O O O O O Si O O O O O Hf O Hf Hf Hf Hf O O O O Hf O O Hf O O Hf O O Hf O O Hf O O O Hf O O O O Hf O Hf Hf O O O Hf O Hf O Hf O Hf O O Hf O O O O O O O O O O Hf Hf O Hf O Hf O O Hf O O La Tc O O La La O O O O Tc O La O O O O O O O O La La", "tags": "000101100101110000010110110111000110101010011011010010101100001101010001111121112211212122222212221121112121221222111212111222212112112122122112111111111111111111111111", "positions_angstrom": [[5.747, 2.725, 7.553], [1.735, 3.892, 5.584], [0.318, 4.396, 7.731], [6.138, 3.243, 9.036], [6.294, 5.914, 7.413], [2.298, 4.852, 12.903], [2.166, 3.905, 9.634], [0.259, 4.372, 6.103], [9.318, 0.576, 5.323], [6.696, 5.383, 12.43], [5.131, 6.697, 5.317], [9.657, 9.736, 10.656], [0.865, 4.816, 9.216], [0.964, 5.66, 12.368], [8.843, 1.992, 5.983], [10.344, 5.91, 5.7], [7.461, 5.685, 8.515], [9.013, 8.357, 5.962], [1.593, 8.544, 7.687], [6.561, 9.237, 10.87], [6.5, 4.325, 5.362], [5.606, 8.839, 9.633], [1.684, 1.516, 16.572], [5.953, 2.95, 5.964], [1.461, 8.002, 9.211], [6.755, 8.001, 11.909], [3.918, 0.04, 8.549], [10.223, 4.563, 10.37], [9.95, 5.185, 11.876], [4.184, 8.936, 8.902], [9.634, 3.344, 5.493], [9.035, 6.769, 6.164], [1.346, 0.962, 8.355], [3.559, 3.647, 10.441], [5.698, 2.257, 12.816], [6.416, 5.857, 5.784], [0.229, 8.677, 10.027], [2.049, 9.017, 6.204], [6.406, 2.097, 10.144], [10.226, 0.905, 8.386], [7.149, 6.408, 9.909], [4.352, 7.884, 7.656], [3.193, 3.701, 6.312], [1.284, 6.392, 9.212], [7.357, 6.518, 11.534], [0.735, 9.336, 5.347], [2.921, 8.426, 9.83], [1.586, 8.764, 13.413], [9.304, 1.963, 7.552], [5.439, 1.599, 11.383], [8.743, 6.346, 7.737], [9.842, 10.011, 7.659], [9.381, 4.324, 13.132], [4.4, 3.028, 5.399], [8.084, 9.504, 10.36], [3.531, 5.275, 6.793], [4.858, 4.12, 9.579], [3.787, 10.297, 13.998], [7.236, 1.981, 5.648], [2.794, 10.474, 6.312], [9.833, 9.723, 6.059], [7.792, 6.409, 5.209], [10.464, 9.116, 13.687], [8.694, 7.218, 16.791], [3.943, 6.858, 6.42], [9.911, 0.708, 9.978], [7.516, 4.09, 8.832], [9.004, 6.503, 11.711], [2.828, 7.73, 5.606], [3.059, 2.506, 7.434], [2.815, 0.906, 7.664], [5.791, 0.008, 11.539], [3.657, 8.928, 18.627], [0.722, 3.49, 19.054], [9.612, 4.27, 16.782], [9.546, 8.446, 21.037], [0.54, 5.722, 24.36], [4.92, 3.906, 15.208], [0.495, 2.106, 20.601], [2.769, 0.465, 17.979], [2.291, 8.386, 23.256], [7.539, 5.723, 24.36], [1.858, 6.103, 19.368], [2.29, 2.849, 21.164], [7.541, 6.975, 22.777], [4.206, 4.439, 19.778], [9.289, 8.386, 23.259], [8.674, 2.19, 18.538], [7.538, 4.251, 22.973], [5.786, 3.135, 23.263], [0.539, 9.501, 22.973], [9.288, 4.575, 24.788], [7.541, 0.47, 24.366], [7.537, 1.724, 22.785], [2.235, 8.282, 21.133], [0.54, 0.47, 24.367], [5.794, 9.823, 24.788], [2.289, 4.573, 24.79], [2.638, 4.387, 18.505], [7.713, 1.993, 15.658], [7.542, 9.504, 22.969], [9.176, 9.932, 17.609], [9.296, 4.246, 18.78], [6.158, 6.214, 15.867], [5.784, 1.767, 24.739], [4.163, 8.015, 12.597], [2.288, 7.015, 24.728], [0.438, 7.016, 20.603], [5.789, 7.018, 24.73], [4.038, 5.722, 24.359], [10.388, 8.674, 16.451], [4.036, 4.249, 22.97], [9.287, 9.822, 24.791], [9.291, 1.765, 24.739], [3.961, 5.54, 15.682], [9.104, 0.747, 20.687], [9.824, 9.815, 19.547], [2.287, 1.763, 24.741], [2.308, 7.575, 17.97], [5.787, 4.577, 24.785], [4.198, 2.381, 20.411], [5.622, 8.206, 21.089], [1.798, 3.57, 13.746], [2.287, 3.132, 23.265], [0.539, 6.974, 22.775], [4.04, 6.975, 22.775], [2.292, 9.82, 24.786], [0.463, 8.202, 18.859], [9.292, 7.016, 24.732], [0.913, 0.537, 19.348], [1.692, 9.395, 16.976], [0.539, 1.722, 22.783], [5.894, 3.173, 21.26], [2.489, 4.312, 16.409], [9.287, 3.135, 23.264], [3.949, 9.104, 20.598], [4.036, 1.724, 22.783], [5.792, 8.386, 23.256], [3.731, 6.145, 17.589], [4.042, 0.47, 24.366], [4.044, 9.502, 22.972], [9.387, 3.249, 21.082], [7.609, 2.23, 20.419], [0.539, 4.25, 22.973], [3.543, 0.472, 20.154], [0.268, 5.321, 15.079], [3.33, 8.664, 13.878], [3.27, 2.432, 18.57], [6.585, 6.908, 18.578], [3.266, 2.185, 15.063], [7.004, 3.69, 13.932], [3.907, 2.097, 10.901], [4.323, 0.733, 16.735], [9.97, 7.788, 14.479], [7.4, 4.178, 19.5], [6.959, 7.313, 16.964], [2.83, 5.91, 14.038], [6.055, 5.632, 20.696], [3.414, 4.555, 11.789], [6.471, 8.918, 16.642], [9.89, 9.669, 12.288], [6.031, 1.38, 19.479], [9.574, 5.853, 19.886], [3.819, 7.882, 15.361], [1.055, 6.951, 16.493], [10.353, 10.162, 14.94], [6.532, 0.941, 17.248], [9.868, 1.755, 16.523]]}, "structure_after_r2SCAN": {"cell_angstrom": [10.5, 10.5, 30.0], "elements": "O O O Si O Si O Si O O O Si Si O Si O Si O O Si O O O Si Si O O O Si Si O Si O Si O Si O Si O Si O O Si O Si O O O O Si O O O O O O O O O O Si O Si O Si O O O O O Si O O O O O Hf O Hf Hf Hf Hf O O O O Hf O O Hf O O Hf O O Hf O O Hf O O O Hf O O O O Hf O Hf Hf O O O Hf O Hf O Hf O Hf O O Hf O O O O O O O O O O Hf Hf O Hf O Hf O O Hf O O La Tc O O La La O O O O Tc O La O O O O O O O O La La", "tags": "000101100101110000010110110111000110101010011011010010101100001101010001111121112211212122222212221121112121221222111212111222212112112122122112111111111111111111111111", "positions_angstrom": [[5.747, 2.725, 7.553], [1.735, 3.892, 5.584], [0.318, 4.396, 7.731], [6.134, 3.267, 9.015], [6.294, 5.914, 7.413], [2.434, 5.232, 12.68], [2.152, 3.933, 9.605], [0.259, 4.372, 6.103], [9.318, 0.576, 5.323], [6.781, 5.508, 12.364], [5.131, 6.697, 5.317], [9.629, 9.793, 10.599], [0.864, 4.854, 9.188], [1.057, 5.972, 12.154], [8.843, 1.992, 5.983], [10.344, 5.91, 5.7], [7.461, 5.685, 8.515], [9.013, 8.357, 5.962], [1.593, 8.544, 7.687], [6.554, 9.326, 10.834], [6.5, 4.325, 5.362], [5.591, 8.872, 9.631], [2.026, 1.96, 16.213], [5.953, 2.95, 5.964], [1.451, 8.029, 9.211], [6.794, 8.112, 11.883], [3.918, 0.04, 8.549], [10.221, 4.643, 10.339], [10.04, 5.401, 11.783], [4.174, 8.939, 8.896], [9.634, 3.344, 5.493], [9.035, 6.769, 6.164], [1.346, 0.962, 8.355], [3.574, 3.76, 10.367], [5.672, 2.346, 12.837], [6.416, 5.857, 5.784], [0.219, 8.727, 10.01], [2.049, 9.017, 6.204], [6.392, 2.168, 10.166], [10.226, 0.905, 8.386], [7.15, 6.468, 9.869], [4.352, 7.884, 7.656], [3.193, 3.701, 6.312], [1.278, 6.424, 9.178], [7.41, 6.649, 11.471], [0.735, 9.336, 5.347], [2.912, 8.436, 9.826], [1.633, 8.976, 13.204], [9.304, 1.963, 7.552], [5.42, 1.69, 11.398], [8.743, 6.346, 7.737], [9.842, 10.011, 7.659], [9.548, 4.569, 13.074], [4.4, 3.028, 5.399], [8.062, 9.575, 10.268], [3.531, 5.275, 6.793], [4.858, 4.172, 9.47], [3.749, 10.632, 13.678], [7.236, 1.981, 5.648], [2.794, 10.474, 6.312], [9.833, 9.723, 6.059], [7.792, 6.409, 5.209], [10.533, 9.395, 13.582], [8.922, 7.547, 16.726], [3.943, 6.858, 6.42], [9.901, 0.771, 9.964], [7.516, 4.09, 8.832], [9.057, 6.687, 11.603], [2.828, 7.73, 5.606], [3.059, 2.506, 7.434], [2.815, 0.906, 7.664], [5.788, 0.099, 11.512], [4.024, 9.464, 18.274], [1.05, 4.008, 18.655], [9.842, 4.676, 16.473], [9.878, 8.996, 20.697], [0.902, 6.346, 23.969], [5.215, 4.325, 14.949], [0.848, 2.661, 20.226], [3.094, 0.97, 17.634], [2.653, 9.011, 22.864], [7.9, 6.347, 23.969], [2.216, 6.64, 19.063], [2.635, 3.464, 20.764], [7.902, 7.599, 22.385], [4.558, 4.97, 19.408], [9.651, 9.01, 22.867], [8.992, 2.666, 18.261], [7.899, 4.875, 22.581], [6.148, 3.759, 22.871], [0.9, 10.125, 22.581], [9.649, 5.199, 24.396], [7.902, 1.094, 23.975], [7.899, 2.348, 22.393], [2.578, 8.869, 20.736], [0.901, 1.094, 23.975], [6.156, 10.447, 24.396], [2.651, 5.197, 24.398], [2.954, 4.888, 18.187], [8.035, 2.272, 15.422], [7.904, 10.128, 22.578], [9.366, 10.368, 17.394], [9.608, 4.777, 18.487], [6.464, 6.634, 15.567], [6.146, 2.391, 24.347], [4.203, 8.394, 12.278], [2.649, 7.639, 24.336], [0.788, 7.571, 20.246], [6.151, 7.642, 24.339], [4.4, 6.347, 23.967], [10.67, 9.088, 16.341], [4.397, 4.874, 22.579], [9.649, 10.446, 24.399], [9.652, 2.389, 24.347], [4.223, 5.95, 15.351], [9.503, 1.327, 20.436], [10.126, 10.384, 19.276], [2.648, 2.387, 24.35], [2.686, 8.079, 17.657], [6.148, 5.201, 24.393], [4.546, 2.929, 20.054], [6.005, 8.831, 20.697], [1.983, 3.976, 13.569], [2.649, 3.756, 22.874], [0.9, 7.598, 22.384], [4.401, 7.599, 22.383], [2.653, 10.445, 24.394], [0.79, 8.772, 18.521], [9.653, 7.64, 24.341], [1.21, 1.101, 18.935], [2.013, 9.85, 16.632], [0.901, 2.347, 22.392], [6.24, 3.754, 20.877], [2.766, 4.794, 16.1], [9.649, 3.759, 22.872], [4.303, 9.686, 20.242], [4.398, 2.348, 22.392], [6.154, 9.011, 22.864], [4.056, 6.63, 17.231], [4.403, 1.094, 23.974], [4.405, 10.127, 22.58], [9.744, 3.847, 20.668], [7.945, 2.768, 20.107], [0.901, 4.874, 22.582], [3.83, 1.032, 19.809], [0.516, 5.75, 14.901], [3.396, 8.978, 13.597], [3.622, 2.949, 18.199], [6.604, 7.56, 18.204], [3.62, 2.574, 14.687], [7.268, 3.799, 13.765], [3.897, 2.235, 10.928], [4.662, 1.188, 16.401], [10.057, 8.109, 14.431], [7.716, 4.745, 19.139], [7.213, 7.768, 16.634], [3.027, 6.35, 13.723], [6.375, 6.206, 20.337], [3.523, 4.848, 11.572], [6.86, 9.347, 16.103], [9.832, 9.838, 12.217], [6.378, 1.846, 19.22], [9.926, 6.441, 19.47], [4.045, 8.275, 15.056], [1.332, 7.382, 16.299], [10.552, 10.512, 14.758], [6.874, 1.242, 17.024], [10.228, 2.196, 16.287]]}, "run_times": ["melt and quench of 2 cells with the learned potential PET-MAD, 64 runs (168 atoms): 2,134 to 11,784 s each on 4 vCPUs (AMD EPYC, Intel Xeon).", "r²SCAN relaxation, 128 runs (168 atoms): 155 to 1,141 s each on 16 vCPUs (AMD EPYC, Intel Xeon).", "HSE06 single point, 4 runs (168 atoms): 984 to 2,833 s each on 16 vCPUs (AMD EPYC, Intel Xeon)."]}